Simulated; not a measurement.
{"formula": "Ce2PuTaN6", "space_group": "P2_1/c", "property": "refractive index and optical absorption", "method": {"name": "r²SCAN by independent particles, moved to HSE06's gap, without excitons, local fields, phonons or spin–orbit coupling", "program": "dft", "known_error": "We have no test on magnets, and in our tests on 54 other crystals with direct gaps over 1.2 eV, it missed the refractive index measured below the gap by 3% on average."}, "notes": ["Spin–orbit coupling, which is left out, splits a partly filled f shell, and may change the gap and this spectrum markedly.", "The onsets share the error of HSE06's gap. We have no test on such magnets, and in our tests on four magnetic dioxides of actinides HSE06 missed the measured gap by 0.3 eV on average.", "The remaining notes are on the crystal's structure and ground state.", "A partly filled 5f shell has several states in r²SCAN, and a calculation can end in one that is up to 0.1 eV per atom above the lowest, with another gap and another ranking of the magnetic orders.", "r²SCAN puts the filled 5f levels of plutonium too high and the empty ones too low, so the real gap may be much wider than r²SCAN's.", "With spin–orbit coupling a gap in r²SCAN is usually too narrow, so it needn't be nearer the real one than the gap without.", "r²SCAN can choose the wrong magnetic order, or give one to a crystal that really has none."], "caution": "Some of these results are doubtful; see the notes after them.", "structure": {"cell": {"a": 5.694, "b": 5.798, "c": 9.955, "beta": 124.6}, "sites": [["Ce", "4e", 0.2586, 0.0424, 0.7484], ["Pu", "2a", 0, 0, 0], ["Ta", "2d", 0.5, 0, 0.5], ["N", "4e", 0.1427, 0.0409, 0.2596], ["N", "4e", 0.2654, 0.6921, 0.0601], ["N", "4e", 0.3718, 0.2021, 0.0636]], "relaxed_in": "r²SCAN", "starting_structure": "a calculated one from the Alexandria database"}, "values": {"refractive_index_at_long_wavelengths": 3.51, "electronic_permittivity": 12.3, "refractive_index_at_589_nm": 4.15, "refractive_index_at_589_nm_by_polarisation": {"at 13° from c": 3.97, "at 48° from a": 4.21, "along b": 4.28}, "birefringence_at_long_wavelengths": 0.193, "birefringence_at_589_nm": 0.309, "abbe_number": null, "onset_of_direct_absorption_at_1_per_μm_eV": 1.77, "onset_above_band_gap_eV": 0.18, "onset_of_direct_absorption_at_10_per_μm_eV": 1.85, "direct_absorption_at_589_nm_per_μm": 24, "efficiency_of_an_ideal_solar_cell_0.5_μm_thick_by_direct_absorption_percent": 24.4}, "ground_state": {"method": "r²SCAN", "program": "dft", "energy_above_hull_meV_per_atom": 66, "magnetic_order": "ferromagnetic"}, "notes_on_the_results": {"notes": ["Every transition is moved up by 1.14 eV, which makes the least direct gap 1.74 eV, as in HSE06. The band gap in HSE06 is 1.59 eV, and without phonons nothing is absorbed between the two.", "The transition across r²SCAN's least direct gap, at Γ, is forbidden or nearly so: its Kane energy 2|p|²/m is under 0.01 eV. The first transition at that point whose mean Kane energy is 1 eV or more lies 1.84 eV higher.", "The polarisations' onsets lie close together: their spread, from where one reaches 1 per μm to where all do, is 0.02 eV.", "Up to 9 eV, the mean ε₂, smoothed by 0.1 eV, has peaks of 12 at 3.3 eV and 10 at 5.0 eV.", "Light of 589 nm lies above the direct gap, so the index there is the real part of a complex one, which we haven't tested and which can change fast with the wavelength. The mean index doesn't rise from 656 nm to 486, where it is 4.68 and 4.16, so it has no Abbe number.", "Sunlight (AM1.5G) offers 25.7 mA/cm² above the band gap of 1.59 eV, of which a film 500 nm thick on a mirror, with no reflection at its front, absorbs 20.5 by direct transitions. With only the radiative loss of a perfect absorber with that gap, a film's efficiency would be 24.4%. That is as uncertain as the absorption near the edge.", "The shift exceeds the gap that it corrects, so the strength of the absorption near the edge is uncertain. Where that absorption is strong, the index is uncertain too, even at long wavelengths. In a magnet one shift for all transitions is crude, and those within an ion's own shell, which colour many such crystals, are missing. With Pu, spin–orbit coupling could lower the edge by anything from almost nothing to about 1.2 eV, and no value from this spectrum is corrected for that. If p, d or f levels of Pu form a band edge, spin–orbit coupling mixes them, which can brighten a weak or forbidden transition, though not one that parity forbids. r²SCAN misplaces the f levels of Ce and Pu, so the transitions from or to them are unreliable.", "The remaining notes are on the crystal's structure and ground state.", "The ground state's moments on plutonium are the spins alone, without the orbital moments that spin–orbit coupling brings. The real moments on plutonium, and their order, may be quite different, or they may vanish."]}, "run_times": {"this_property": ["HSE06 single point with band energies, 2 runs (20 atoms, 30 k-points, bands at 9 k-points, spin-polarised): 18 to 23 min each on 16 vCPUs (Intel Xeon).", "PBEsol+U single point, 2 runs (20 atoms, 12 k-points, spin-polarised): 42 to 86 s each on 4 vCPUs (Intel Xeon).", "PBEsol+U search for the lowest filling of the orbitals (20 atoms, 12 k-points, spin-polarised, light settings): 3.5 min on 4 vCPUs (Intel Xeon).", "r²SCAN single point with independent-particle optics, with its SCF unconverged, 4 runs (20 atoms, 160 k-points, spin-polarised): from 4.4 min (1 k-point for the optics, 108 empty bands) to 10 min (141 empty bands) on 16 vCPUs (Intel Xeon), summing to 29 min.", "r²SCAN single point with independent-particle optics, 2 runs (20 atoms, 160 k-points, spin-polarised): 4.9 min (1 k-point for the optics, 108 empty bands) and 17 min (141 empty bands, k·p interpolation between the k-points) on 32 vCPUs (Intel Xeon).", "Together these used 31 vCPU-hours."]}}